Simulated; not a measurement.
{"formula": "InPF6", "space_group": "R-3m", "property": "band gap", "method": {"name": "HSE06, without phonons or spin–orbit coupling, but for the values that name the coupling", "program": "dft", "known_error": "In our tests on ten ionic halides to which it gave 4 to 6 eV, HSE06 was 1.1 to 2.6 eV narrower than the measured band gap."}, "notes": ["Coordinates of k are in the reciprocal axes of the conventional cell."], "structure": {"cell": {"a": 5.368, "c": 14.434}, "sites": [["In", "3a", 0, 0, 0], ["P", "3b", 0, 0, 0.5], ["F", "18h", 0.1422, 0.8578, 0.4353]], "relaxed_in": "r²SCAN", "starting_structure": "a calculated one, made by putting other elements into a structure from the Materials Project or the Crystallography Open Database and relaxing it with the learned potential PET-OMat"}, "values": {"band_gap_eV": 5.69, "gap_type": "indirect", "valence_top_at": "zone-boundary point k = (0.5, 0, 0.5)", "conduction_bottom_at": "zone-boundary point k = (0, 0, 1.5)", "least_direct_gap_eV": 6.01, "least_direct_gap_at": "zone-boundary point k = (0, 0, 1.5)", "band_gap_with_spin_orbit_eV": 5.66}, "ground_state": {"method": "r²SCAN", "program": "dft", "energy_above_hull_meV_per_atom": 34, "band_gap_eV": 4.94, "magnetic_order": "none"}, "notes_on_the_results": {"notes": ["The gap with spin–orbit coupling is HSE06's, less the 0.03 eV that the coupling takes from the gap in r²SCAN on this structure."]}, "run_times": {"this_property": ["HSE06 single point with band energies (8 atoms, 50 k-points, bands at 2 k-points): 13 s on 16 vCPUs (AMD EPYC).", "r²SCAN+SOC single point with band energies (8 atoms, 108 k-points, with a search for the band edges over many further k-points): 8 s on 16 vCPUs (AMD EPYC).", "Together these used 5.6 vCPU-minutes.", "Of these, the runs added for a study of the band edges with spin–orbit coupling (methods run: r²SCAN+SOC) used 2.1 vCPU-minutes.", "A calculation may also rest on runs that weren't added for it."]}}